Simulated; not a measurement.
{"formula": "Ca2PdAl6", "space_group": "P-3m1", "property": "optical response and colour of a metal", "method": {"name": "r²SCAN", "program": "dft", "known_error": "In our tests on 21 metals, its reflectance near 633 nm missed the measured one by 4 percentage points in the median, but by 19 to 28 in copper, TiN and AuAl₂, and in an earlier test by 38 in VN."}, "notes": ["The spectrum is that of independent particles, without local fields or spin–orbit coupling. The free electrons' damping isn't calculated, but taken as 0.1 eV. The transitions between bands are smeared by 0.1 eV, and their lifetimes, which would smooth peaks and dips, are left out.", "A reflectance is a flat surface's at normal incidence, and the colour is that of its mirror reflection in daylight. They and ε are means over polarisations. The film is free-standing and has that mean ε, and the sunlight is AM1.5G. The sphere is far smaller than the wavelength, and a value for a range is a mean over photon energy. The dip is the lowest clear local minimum from 390 to 750 nm, and its place is only rough.", "The lowest plasmon is taken as the first energy at which ε₁ rises through zero with an ε₂ under 2, or under 5 if that zero is sharp. The strongest peak of energy loss can lie far higher. Over 8 eV ε₁ often grazes zero, so the plasmon can be many eV wide, and another zero could have counted. Its energy hasn't been tested against measurement."], "structure": {"cell": {"a": 5.729, "c": 6.205}, "sites": [["Ca", "2d", "1/3", "2/3", 0.1207], ["Pd", "1a", 0, 0, 0], ["Al", "6i", 0.1675, 0.8325, 0.6712]], "relaxed_in": "r²SCAN", "starting_structure": "a calculated one from the Alexandria database"}, "values": {"unscreened_plasma_energy_of_free_electrons_eV": 4.6, "polarisation_of_plasmon_and_onset": "none, as they are those of the mean ε", "lowest_plasmon_eV": 13.83, "interband_onset_eV": null, "reflectance_percent": {"450 nm": 61, "550 nm": 58, "633 nm": 61, "650 nm": 62}, "permittivity_at_633_nm": {"ε1": -7.3, "ε2": 17}, "dip_in_reflectance": {"wavelength_nm": 530, "reflectance_percent": 58}, "interband_ε2": {"0.5 eV": 64, "0.75 eV": 49, "1 eV": 49, "1.25 eV": 42, "1.5 eV": 33, "2 eV": 17, "3 eV": 13, "5 eV": 5.2}, "plasmonic_quality_−ε1/ε2_at_633_nm": 0.42, "colour_CIELAB": {"L*": 82, "a*": 2, "b*": -1, "C*": 2}, "sunlight_absorbed_by_an_opaque_piece_percent": 34, "daylight_through_a_10_nm_film_percent": 24, "width_of_hyperbolic_range_eV": 0.0, "absorption_of_a_small_sphere_in_water_um2_per_um3": {"400 to 700 nm": 15, "700 to 1350 nm": 4.1}, "mean_interband_ε2_from_800_to_2500_nm": 46}, "ground_state": {"method": "r²SCAN", "program": "dft", "energy_above_hull_meV_per_atom": 90, "magnetic_order": "none"}, "notes_on_the_results": {"notes": ["The free electrons' plasma energy is 4.60 eV (4.6 across c and 4.7 along c). With the transitions between bands, the lowest plasmon lies at 13.83 eV, where the mean ε₁ rises through zero and ε₂, with the free electrons' part, is 0.33.", "The mean ε₂ of the transitions between bands is already over 1 at 0.3 eV, the lowest energy that is looked at, so no onset is given. A clear window, in which it stays under 1 just above the plasmon, is looked for only where the plasmon lies under 5 eV.", "At 633 nm, by axis, ε is −14 + 19i across c and 5.5 + 15i along c. Depending on the polarisation, it reflects 69% across c and 44% along c, a contrast of 25 points.", "The absorption of a small sphere of it in water has no strong, clear peak between 0.5 and 5 eV, but rises to 100 μm² per μm³ by 5 eV. The sphere's plasmon needs ε₁ near −3.5 and a small ε₂.", "From 1.83 eV to 2.47 eV, ε₁ is negative for one polarisation and positive for another. But to count as hyperbolic it has to be larger in size than ε₂ in both, and no such range is 0.05 eV wide. Within that stretch it comes nearest at 2.00 eV, where ε is −13 + 18i across c and 6.3 + 17i along c."]}, "run_times": {"this_property": ["r²SCAN single point with independent-particle optics (9 atoms, 448 k-points, 97 bands, k·p interpolation between the k-points): 1.8 min on 4 vCPUs (Intel Xeon)."]}}